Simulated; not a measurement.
{"formula": "La12Co6Bi", "space_group": "Im-3", "property": "magnetic ground state among collinear orders", "method": {"name": "r²SCAN", "program": "dft", "known_error": "On metals of V to Ni other than oxides and halides in our tests, it told rightly whether a magnet has a net moment or is an antiferromagnet in 82 of 96, made strong magnets' net moments 14% too large on average, and gave moments to 13 of 22 that have no magnetic order. Its competing phases and elements may have used any of our builds. Put on one zero, their energies agreed within 0.13 meV per atom in nine of ten, but about one magnetic run in fifty ended in another state."}, "notes": ["The moments are spins alone, and a site's is that within a sphere whose radius is about 0.4 of its atom's shortest bond.", "The values with spin–orbit coupling rest on a further run, with no atom moved and the spins started along c. All the others leave it out.", "The polarisation is averaged over about 0.1 eV.", "Moments that are too large can reverse the polarisation's sign, as they do in iron.", "r²SCAN puts the magnetic metals Cr, Fe and Co too low in energy beside many of their compounds, so one that has been made can seem unstable, most of all where that element is among its competing phases.", "In our tests r²SCAN made most magnetic metals' net moments too large, a few by over half. A weak moment can be several times too large, and even a large one may not be real."], "caution": "Some of these results are doubtful; see the notes after them.", "values": {"magnetic_order": "ferrimagnetic", "kind_of_order_is_decided_in_this_method": true, "net_moment_μB_per_formula_unit": 0.55, "magnetisation_T": 0.012, "site_moments_μB": {"La": [0.02, -0.01, -0.07], "Co": [0.87, 0.78, -0.91]}, "spin_polarisation_at_fermi_level_percent": 1, "with_spin_orbit": {"sizes_of_spin_moments_μB": {"Co": {"from": 0.78, "to": 0.9}}, "net_spin_moment_μB_per_formula_unit": 0.7}, "without_it_on_the_same_k_points": {"sizes_of_spin_moments_μB": {"Co": {"from": 0.79, "to": 0.9}}, "net_spin_moment_μB_per_formula_unit": 0.7}, "list_of_orders": [{"order": "the ground state's order (spins opposed in 2/3 of the Co–Co pairs at 4.14 Å and 2/3 at 6.58 Å)", "energy_meV_per_magnetic_atom": -16.3}, {"order": "spins opposed in 1/3 of the Co–Co pairs at 4.14 Å and 2/3 at 6.58 Å", "energy_meV_per_magnetic_atom": -11.6}, {"order": "spins opposed in all of the Co–Co pairs at 4.14 Å and none at 6.58 Å", "energy_meV_per_magnetic_atom": -3.9}, {"order": "spins opposed in all of the Co–Co pairs at 4.14 Å and all at 6.58 Å (0.9 μB on only 2/3 of the Co)", "energy_meV_per_magnetic_atom": -2.9}, {"order": "parallel spins", "energy_meV_per_magnetic_atom": 0}]}, "structure": {"cell": {"a": 10.235}, "sites": [["La", "24g", 0, 0.1936, 0.3132], ["Co", "12e", 0.1111, 0, 0.5], ["Bi", "2a", 0, 0, 0]], "relaxed_in": "r²SCAN", "starting_structure": "a calculated one from the Alexandria database"}, "ground_state": {"method": "r²SCAN", "program": "dft", "energy_above_hull_meV_per_atom": 64}, "notes_on_the_results": {"notes": ["By their coarse meshes of k-points, the list's energies can be several meV off.", "Spins are parallel out to 2.27 Å, and opposed in 2/3 of the Co–Co pairs at 4.14 Å.", "This is the lowest state found from 11 collinear starts. The list's distances and energies, per Co, are from rougher runs with fewer k-points, on the structure relaxed from parallel spins. With the full k-points, and relaxed only where that promised a gain, this state lies 17.0 meV per Co below parallel spins. Relaxing this order promised next to no gain, so its structure is the one to which the parallel start relaxed. The list leaves out further states, from +1.9 up.", "By our own fit to the orders' energies, the couplings compete. So a non-collinear order, which this search leaves out, is likely to be lower."]}}